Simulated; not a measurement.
{"formula": "C6HN2OS4", "space_group": "Fdd2", "property": "Bader charges", "method": {"name": "r²SCAN+rVV10, with Bader's analysis of the density", "program": "our DFT code", "known_error": "In our tests on over 100 crystals, our DFT code's and VASP's mean charges of an element differed by 0.01 e in the median, and by about 0.3 e at most, in perchlorates, where our DFT code's match a calculation with all the electrons."}, "notes": ["Sites are numbered by element in the order of the structure's list, and are given only where an element's atoms differ by 0.05 e or more.", "A Bader charge is not an oxidation state: in a salt it's usually smaller, and in an alloy it also counts how the atoms share the space.", "Our own script averages the atoms' charges, and gives any maximum of the density on a bond between two like atoms of a non-metal or metalloid to those atoms.", "Electrons between the atoms, as in an electride, count as an atom's unless the density has a maximum there.", "The remaining notes are on the crystal's structure and ground state.", "Without a U, r²SCAN+rVV10 can turn an insulating salt or complex with moments into a metal.", "r²SCAN+rVV10 can give a metal moments that are too large, or that the real one lacks, and can choose the wrong order."], "caution": "The crystal's structure or ground state is in some doubt; see the notes after the results.", "values": {"mean_charges_e": {"C": 0.29, "H": 0.07, "O": -1.18, "N": -1.34, "S": 0.52}, "charges_of_unlike_sites_e": {"C1": -0.23, "C2": 0.03, "C3": 0.58, "C4": -0.23, "C5": 0.99, "C6": 0.58, "S1": 0.84, "S2": 0.18, "S3": 0.81, "S4": 0.24}, "mean_basin_volumes_Å3": {"C": 8.5, "H": 5.4, "O": 16.8, "N": 14.6, "S": 21.4}}, "structure": {"cell": {"a": 26.401, "b": 29.541, "c": 3.865}, "sites": [["C", "16b", 0.0337, 0.1853, 0], ["C", "16b", 0.0522, 0.2283, 0.0763], ["C", "16b", 0.0619, 0.1525, 0.8059], ["C", "16b", 0.1006, 0.2392, 0.9602], ["C", "16b", 0.1117, 0.1635, 0.6646], ["C", "16b", 0.1191, 0.4581, 0.0133], ["H", "16b", 0.0301, 0.252, 0.2269], ["O", "16b", 0.1144, 0.3876, 0.7192], ["N", "16b", 0.0407, 0.1122, 0.7537], ["N", "16b", 0.0732, 0.4713, 0.915], ["S", "16b", 0.015, 0.3963, 0.4159], ["S", "16b", 0.0255, 0.3324, 0.6323], ["S", "16b", 0.0569, 0.0218, 0.5219], ["S", "16b", 0.1218, 0.0409, 0.7885]], "relaxed_in": "r²SCAN+rVV10", "starting_structure": "a measured one from the Crystallography Open Database"}, "ground_state": {"method": "r²SCAN+rVV10", "program": "our DFT code", "energy_above_hull_meV_per_atom": 340, "magnetic_order": "ferromagnetic", "kind_of_order_is_decided_in_this_method": false}, "notes_on_the_results": {"notes": ["The remaining notes are on the crystal's structure and ground state.", "Its volume ends 14% smaller than in the measured structure from which it began. The calculation leaves out thermal and zero-point expansion.", "The magnetic order is undecided, since a rougher run with opposed spins, which are slight within the atomic spheres, ended near or below parallel spins and wasn't followed up.", "The ground state's Fermi level lies about 0.4 eV above a gap of about 0.8 eV, with 4 electrons between them for every 56 atoms."]}, "run_times": {"this_property": ["Our DFT code, r²SCAN+rVV10 single point with Bader charges (56 atoms, 135 k-points, spin-polarised): 6.8 min on 16 vCPUs (Intel Xeon)."]}}